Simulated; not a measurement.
{"formula": "NiTe2Br", "space_group": "R-3m", "property": "relaxed structure and formation energy", "method": {"name": "r²SCAN", "program": "dft", "known_error": "On layered and molecular crystals in our tests, it missed measured formation enthalpies by 0.09 eV per atom on average, and without dispersion forces made volumes 4% too large. Its competing phases and elements may have used any of our builds. Put on one zero, their energies agreed within 0.13 meV per atom in nine of ten, but about one magnetic run in fifty ended in another state."}, "notes": ["A learned potential took the relaxation's first steps, and DFT finished it. No distortion of lower symmetry was looked for, except any that an order of spins or orbitals brings, so the crystal may be unstable against one.", "The values with spin–orbit coupling rest on a further run, with no atom moved. All the others leave it out.", "The hull is built from a list of measured and predicted phases of these elements, in the same method. Most of those were relaxed by a learned potential and then loosely by DFT, which in a few left the potential's cell as it was.", "In our tests the cohesive energies of 22 transition metals missed by 0.4 eV per atom on average, and a compound carries its elements' errors in proportion.", "The states at the Fermi level are averaged over about 0.1 eV.", "Our list of phases has no other structure of this formula, so none was compared."], "values": {"formation_energy_eV_per_atom": -0.288, "energy_above_hull_meV_per_atom": 61, "cohesive_energy_eV_per_atom": 2.92, "band_gap_eV": 0.0, "states_at_fermi_level_per_eV_per_atom": 0.39, "unenhanced_sommerfeld_coefficient_mJ_per_K2_per_mol_of_atoms": 0.93, "density_g_per_cm3": 6.75, "volume_Å3_per_atom": 24.24, "magnetic_order": "none", "formation_energy_with_spin_orbit_eV_per_atom": -0.289, "band_gap_with_spin_orbit_eV": 0.0, "states_at_fermi_level_with_spin_orbit_per_eV_per_atom": 0.33, "dimensions_of_bonding": 2, "is_polar": false, "nearest_neighbours_Å": {"Ni–Te": 2.56, "Te–Br": 3.34}, "neighbours": {"Ni": "6 Te at 2.56 Å [NiTe₆ octahedron, angles 82 to 98°]", "Te": "3 Ni at 2.56 Å", "Br": "6 Te at 3.34 Å"}, "shortest_distances_of_other_pairs_Å": {"Ni–Ni": 3.88}, "lowest_mixture_of_other_formulas": [{"formula": "NiBr2", "space_group": "R-3m", "share_of_atoms": 0.375, "formation_energy_eV_per_atom": -0.705, "structure_is_from": "the Materials Project"}, {"formula": "NiTe2", "space_group": "P-3m1", "share_of_atoms": 0.375, "formation_energy_eV_per_atom": -0.225, "structure_is_from": "the Materials Project"}, {"formula": "Te", "share_of_atoms": 0.25}], "energy_above_that_mixture_meV_per_atom": 61}, "structure": {"cell": {"a": 3.882, "c": 22.28}, "sites": [["Ni", "3a", 0, 0, 0], ["Te", "6c", 0, 0, 0.2775], ["Br", "3b", 0, 0, 0.5]], "relaxed_in": "r²SCAN", "before_relaxation": {"source": "a calculated one from the Open Quantum Materials Database", "space_group": "R-3m", "cell": {"a": 3.899, "c": 22.165}, "sites": [["Ni", "3a", 0, 0, 0], ["Te", "6c", 0, 0, 0.2769], ["Br", "3b", 0, 0, 0.5]]}}, "notes_on_the_results": {"notes": ["Through its 6 Te, Ni shares edges with 6 Ni. That count leaves out Br.", "The strongest bonds, judged by their lengths, form layers and single Br atoms, and the shortest contact between those is Te–Br at 3.34 Å.", "The formation energy is relative to ferromagnetic fcc Ni, trigonal Te and solid Br₂.", "The relaxed crystal is itself among the listed phases, one from OQMD.", "No lower state came from starting with parallel spins."]}, "run_times": {"relaxation_and_ground_state": ["The learned potential PET-OMat, first guess at the structure, which DFT may not use (4 atoms): 9 s on 4 vCPUs (AMD EPYC).", "r²SCAN single point, 4 runs (4 atoms): from 6 s (108 k-points, spin-polarised) to 19 s (432 k-points, spin-polarised, light settings) on 4 vCPUs (Intel Xeon), summing to 56 s.", "r²SCAN relaxation (4 atoms, 400 k-points, 6 steps): 32 s on 4 vCPUs (Intel Xeon).", "r²SCAN relaxation (4 atoms, 2,646 k-points, 5 steps): 14 s on 16 vCPUs (Intel Xeon).", "r²SCAN single point with band energies (4 atoms, 500 k-points, bands at 276 k-points): 15 s on 4 vCPUs (Intel Xeon).", "r²SCAN single point with density of states (4 atoms, 1,728 k-points): 20 s on 4 vCPUs (Intel Xeon).", "r²SCAN+SOC single point with density of states (4 atoms, 1,728 k-points): 27 s on 16 vCPUs (Intel Xeon).", "Together these used 20 vCPU-minutes."]}}